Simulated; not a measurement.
{"formula": "RbTl2In3Br6", "space_group": "C2/m", "property": "effective masses", "method": {"name": "r²SCAN+rVV10 without spin–orbit coupling or phonons, as the bare bands' conductivity masses, averaged over each edge's carriers at 300 K", "program": "The DFT code and BoltzTraP2 26.3.1", "known_error": "In our tests against HSE06 with spin–orbit coupling, r²SCAN's mean masses were 8% off for the electrons of 12 semiconductors and 13% off for the holes of nine, which were mostly too light."}, "notes": ["A carrier's mass is the harmonic mean over directions.", "The distance to the next band is the least at one k-point, among the states within 0.1 eV of the edge.", "Spin–orbit coupling on its heavy atoms can change the masses markedly.", "Coordinates of k are in the reciprocal axes of the conventional cell.", "The remaining notes are on the crystal's structure and ground state.", "Without spin–orbit coupling, the gap in r²SCAN+rVV10 of a halide of Tl or Pb is typically about 10% too narrow.", "With spin–orbit coupling a gap in r²SCAN+rVV10 is usually too narrow, so it needn't be nearer the real one than the gap without."], "structure": {"cell": {"a": 20.295, "b": 4.695, "c": 9.345, "beta": 102.39}, "sites": [["Rb", "2a", 0, 0, 0], ["Tl", "4i", 0.3325, 0, 0.6514], ["In", "2c", 0, 0, 0.5], ["In", "4i", 0.333, 0, 0.1565], ["Br", "4i", 0.1664, 0, 0.6033], ["Br", "4i", 0.171, 0, 0.1034], ["Br", "4i", 0.5018, 0, 0.2572]], "relaxed_in": "r²SCAN+rVV10", "starting_structure": "a calculated one from the Alexandria database"}, "values": {"electron_mass_mₑ": 0.38, "electron_masses_by_direction_mₑ": {"at 2° from the normal to the bc plane": 0.57, "across that direction": 0.33}, "electron_density_of_states_mass_mₑ": 0.78, "effective_density_of_conduction_states_at_300_K_per_cm3": 1.7e+19, "conduction_bottom_at": "zone-boundary point k = (1, 0, 0)", "distance_to_the_next_conduction_band_eV": 0.19, "hole_mass_mₑ": 0.6, "hole_masses_by_direction_mₑ": {"along b": 0.41, "along c": 0.41, "normal to the bc plane": 12}, "hole_density_of_states_mass_mₑ": 1.4, "effective_density_of_valence_states_at_300_K_per_cm3": 4.3e+19, "valence_top_at": "zone-boundary point k = (0.5, 0.5, 0)", "distance_to_the_next_valence_band_eV": 0.19}, "ground_state": {"method": "r²SCAN+rVV10", "program": "dft", "energy_above_hull_meV_per_atom": 60, "magnetic_order": "none"}, "run_times": {"this_property": ["r²SCAN+rVV10 single point with band energies, 6 runs (12 atoms, 25 k-points): from 10 s (bands at 46 k-points) to 28 s (bands at 320 k-points) on 16 vCPUs (Intel Xeon), summing to 2.2 min.", "BoltzTraP2, band interpolation and Boltzmann transport (12 atoms, 5 bands, 699 irreducible k-points): 23 s on 4 vCPUs (Intel Xeon).", "Together these used 36 vCPU-minutes."]}}